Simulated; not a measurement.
{"formula": "Mn2TiSnO6", "space_group": "R3", "property": "refractive index and optical absorption", "method": {"name": "r²SCAN+U by independent particles, moved to HSE06's gap, without excitons, local fields, phonons or spin–orbit coupling", "program": "dft", "known_error": "We have no test on magnets, and in our tests on 54 other crystals with direct gaps over 1.2 eV, it missed the refractive index measured below the gap by 3% on average."}, "notes": ["In a magnet one shift for all transitions is crude, and those within an ion's own shell, which colour many such crystals, are missing.", "The onsets share the error of HSE06's gap. In our tests on 44 magnetic insulators of 3d metals, HSE06 missed the measured gap, mostly an edge of absorption, by 0.7 eV on average, and was usually too wide.", "Coordinates of k are in the reciprocal axes of the conventional cell.", "The remaining notes are on the crystal's structure and ground state.", "In our tests on oxides of divalent Mn or Ni, the gap in r²SCAN with a U was mostly too narrow, by up to 1.8 eV.", "r²SCAN+U can choose the wrong magnetic order, or give one to a crystal that really has none."], "structure": {"cell": {"a": 5.305, "c": 13.85}, "sites": [["Mn", "3a", 0, 0, 0], ["Mn", "3a", 0, 0, 0.4954], ["Ti", "3a", 0, 0, 0.219], ["Sn", "3a", 0, 0, 0.7173], ["O", "9b", 0.0514, 0.7131, 0.2862], ["O", "9b", 0.058, 0.3586, 0.7883]], "relaxed_in": "r²SCAN+U (U = 1.7 eV on Mn and 1.4 eV on Ti)", "starting_structure": "a calculated one from the Alexandria database"}, "values": {"refractive_index_at_long_wavelengths": 2.14, "electronic_permittivity": 4.58, "refractive_index_at_589_nm": 2.22, "refractive_index_at_589_nm_by_polarisation": {"across c": 2.24, "along c": 2.18}, "birefringence_at_long_wavelengths": 0.055, "birefringence_at_589_nm": 0.064, "abbe_number": 17, "onset_of_direct_absorption_at_1_per_μm_eV": 3.41, "onset_above_band_gap_eV": 0.29, "onset_of_direct_absorption_at_10_per_μm_eV": 3.55, "direct_absorption_at_589_nm_per_μm": 0, "efficiency_of_an_ideal_solar_cell_0.5_μm_thick_by_direct_absorption_percent": 1.6}, "ground_state": {"method": "r²SCAN+U", "program": "dft", "energy_above_hull_meV_per_atom": 39, "magnetic_order": "ferrimagnetic"}, "notes_on_the_results": {"notes": ["Every transition is moved up by 0.95 eV, which makes the least direct gap 3.33 eV, as in HSE06. The band gap in HSE06 is 3.12 eV, and without phonons nothing is absorbed between the two.", "The transition across r²SCAN+U's least direct gap, at the zone-boundary point k = (0, 0.5, 1), is weak: its Kane energy 2|p|²/m is 0.03 eV, as a mean over polarisations (0.03 across c and 0.02 along c). That is summed over the 2 transitions within about 0.03 eV of the lowest. No transition at that point up to 3.0 eV higher has a mean Kane energy of 1 eV.", "The polarisations' onsets lie close together: their spread, from where one reaches 1 per μm to where all do, is 0.02 eV.", "Up to 10 eV, the mean ε₂, smoothed by 0.1 eV, has 5 peaks, of which the lowest in energy and the most prominent are 3.5 at 3.8 eV, 3.6 at 5.1 eV, 4.4 at 6.4 eV and 5.1 at 8.4 eV.", "Sunlight (AM1.5G) offers 1.3 mA/cm² above the band gap of 3.12 eV, of which a film 500 nm thick on a mirror, with no reflection at its front, absorbs 0.6 by direct transitions. With only the radiative loss of a perfect absorber with that gap, a film's efficiency would be 1.6%.", "The remaining notes are on the crystal's structure and ground state.", "Its opposed Mn moments are equal, as in an antiferromagnet, and it counts as ferrimagnetic only because no symmetry relates their sites."]}, "run_times": {"this_property": ["HSE06 single point with band energies (10 atoms, 4×4×4 k-mesh, bands at 1 k-point, spin-polarised): 33 s on 16 vCPUs (AMD EPYC).", "r²SCAN+U single point with independent-particle optics, 2 runs (10 atoms, 432 k-points, spin-polarised): 30 s (1 k-point for the optics, 30 empty bands) and 2.5 min (42 empty bands, k·p interpolation between the k-points) on 16 vCPUs (AMD EPYC).", "Together these used 56 vCPU-minutes."]}}